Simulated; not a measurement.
{"series": "surface segregation, as the crystal changes (dopant: Mg; its sublattice: cation sites; face: (10-10); cover: none)", "what_changes": "the crystal", "about": "These values are gathered from the members' own records, and the series may have further members that aren't given here. A pair of members is compared in the methods that have both. The methods disagree on it if two put it in opposite orders, each by more than any stated margin, and it's otherwise too close to tell if one is within that margin. Signs are counted likewise. A percentage is null where the mean size is within the margin. Agreement between methods doesn't show that they're right.", "quantities": [{"quantity": "the segregation energy from a deep layer to the lowest site in the outermost layer of the atoms that it replaces, with any cover left in place, in eV", "methods_and_checks": ["Plane-wave PAW DFT on slabs in the DFT code, with no zero-point terms. The structures were relaxed with r²SCAN+rVV10, and any other method is a single point on those. This sort of step missed our check against measurements. Against 6 measured segregation enthalpies on Si(001) and Ge(001), r²SCAN+rVV10 was off by 0.29 eV on average (53% of their mean size), and too low in 4. On the same structures the error was 0.30 eV (53%) in HSE06-D3(BJ), 0.26 eV (47%) in rev-vdW-DF2, 0.28 eV (51%) in RPBE. Of 9 differences over 0.3 eV between those cases, r²SCAN+rVV10 had the right sign in 8, and was off by 0.39 eV (72%) on average. The references are all one laboratory's, from growth that may not have reached equilibrium, and no compound was checked. RPBE has no dispersion term, so can put a state that dispersion binds, as it does a large adsorbed molecule, far too high. The methods' agreement is therefore also counted without it. "], "members": [{"member": "AlN", "note": "Its own record lists a doubt.", "r²SCAN+rVV10": -1.77, "HSE06-D3(BJ)": -2.18, "rev-vdW-DF2": -1.42, "RPBE": -1.47}, {"member": "GaN", "note": "Its own record lists a doubt.", "r²SCAN+rVV10": -1.19, "HSE06-D3(BJ)": -1.58, "rev-vdW-DF2": -0.86, "RPBE": -0.84}, {"member": "InN", "note": "Its own record lists a doubt.", "r²SCAN+rVV10": -0.94, "HSE06-D3(BJ)": -1.39, "rev-vdW-DF2": -0.55, "RPBE": -0.53}], "agreement": {"margin": 0.03, "all methods but RPBE": {"on_each_member's_sign": {"agree": 3, "disagree": 0}, "on_each_pair's_order": {"agree": 3, "disagree": 0}}, "all methods": {"on_each_member's_sign": {"agree": 3, "disagree": 0}, "on_each_pair's_order": {"agree": 3, "disagree": 0}}, "HSE06-D3(BJ) against r²SCAN+rVV10": {"on_each_member's_sign": {"agree": 3, "disagree": 0}, "on_each_pair's_order": {"agree": 3, "disagree": 0}, "mean_difference": -0.417, "mean_absolute_difference_as_percent_of_the_mean_size": 32.1, "mean_absolute_difference_in_changes_between_members_as_percent_of_their_mean_size": 7.2}, "rev-vdW-DF2 against r²SCAN+rVV10": {"on_each_member's_sign": {"agree": 3, "disagree": 0}, "on_each_pair's_order": {"agree": 3, "disagree": 0}, "mean_difference": 0.357, "mean_absolute_difference_as_percent_of_the_mean_size": 27.4, "mean_absolute_difference_in_changes_between_members_as_percent_of_their_mean_size": 7.2}, "RPBE against r²SCAN+rVV10": {"on_each_member's_sign": {"agree": 3, "disagree": 0}, "on_each_pair's_order": {"agree": 3, "disagree": 0}, "mean_difference": 0.353, "mean_absolute_difference_as_percent_of_the_mean_size": 27.2, "mean_absolute_difference_in_changes_between_members_as_percent_of_their_mean_size": 13.3}}}, {"quantity": "the segregation energy from a deep layer to the lowest site in the second outermost layer of the atoms that it replaces, with any cover left in place, in eV", "methods_and_checks": ["Plane-wave PAW DFT on slabs in the DFT code, with no zero-point terms. The structures were relaxed with r²SCAN+rVV10, and any other method is a single point on those. This sort of step missed our check against measurements. Against 6 measured segregation enthalpies on Si(001) and Ge(001), r²SCAN+rVV10 was off by 0.29 eV on average (53% of their mean size), and too low in 4. On the same structures the error was 0.30 eV (53%) in HSE06-D3(BJ), 0.26 eV (47%) in rev-vdW-DF2, 0.28 eV (51%) in RPBE. Of 9 differences over 0.3 eV between those cases, r²SCAN+rVV10 had the right sign in 8, and was off by 0.39 eV (72%) on average. The references are all one laboratory's, from growth that may not have reached equilibrium, and no compound was checked. RPBE has no dispersion term, so can put a state that dispersion binds, as it does a large adsorbed molecule, far too high. The methods' agreement is therefore also counted without it. "], "members": [{"member": "AlN", "note": "Its own record lists a doubt.", "r²SCAN+rVV10": -0.05, "HSE06-D3(BJ)": -0.45, "rev-vdW-DF2": 0.15, "RPBE": 0.09}, {"member": "GaN", "note": "Its own record lists a doubt.", "r²SCAN+rVV10": 0.03, "HSE06-D3(BJ)": -0.35, "rev-vdW-DF2": 0.19, "RPBE": 0.16}, {"member": "InN", "note": "Its own record lists a doubt.", "r²SCAN+rVV10": -0.17, "HSE06-D3(BJ)": -0.58, "rev-vdW-DF2": 0.08, "RPBE": 0.08}], "agreement": {"margin": 0.03, "all methods but RPBE": {"on_each_member's_sign": {"agree": 0, "disagree": 3}, "on_each_pair's_order": {"agree": 3, "disagree": 0}}, "all methods": {"on_each_member's_sign": {"agree": 0, "disagree": 3}, "on_each_pair's_order": {"agree": 2, "disagree": 0, "too_close_to_tell": 1}}, "HSE06-D3(BJ) against r²SCAN+rVV10": {"on_each_member's_sign": {"agree": 2, "disagree": 0, "too_close_to_tell": 1}, "on_each_pair's_order": {"agree": 3, "disagree": 0}, "mean_difference": -0.397, "mean_absolute_difference_as_percent_of_the_mean_size": 476.0, "mean_absolute_difference_in_changes_between_members_as_percent_of_their_mean_size": 15.0}, "rev-vdW-DF2 against r²SCAN+rVV10": {"on_each_member's_sign": {"agree": 0, "disagree": 2, "too_close_to_tell": 1}, "on_each_pair's_order": {"agree": 3, "disagree": 0}, "mean_difference": 0.203, "mean_absolute_difference_as_percent_of_the_mean_size": 244.0, "mean_absolute_difference_in_changes_between_members_as_percent_of_their_mean_size": 45.0}, "RPBE against r²SCAN+rVV10": {"on_each_member's_sign": {"agree": 0, "disagree": 2, "too_close_to_tell": 1}, "on_each_pair's_order": {"agree": 2, "disagree": 0, "too_close_to_tell": 1}, "mean_difference": 0.173, "mean_absolute_difference_as_percent_of_the_mean_size": 208.0, "mean_absolute_difference_in_changes_between_members_as_percent_of_their_mean_size": 60.0}}}]}